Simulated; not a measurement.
{"formula": "RbK2PaI8", "space_group": "P2/m", "property": "electric field gradients and quadrupole couplings", "method": {"name": "r²SCAN+rVV10", "program": "dft", "known_error": "In our tests on 74 crystals, 83 quadrupole couplings of various elements lay typically 10% from the measured ones, and within 25% four times in five, though small ones can be far off."}, "notes": ["The gradients are for atoms at rest. Vzz is the tensor's principal value of largest size. A coupling is the size of eQVzz/h, for the isotope's tabulated quadrupole moment Q (Stone, IAEA, INDC(NDS)-0833, 2021). A site's number counts its element's sites in the structure's order.", "Spin–orbit coupling is left out, which can move the gradients at and beside Pa and I. In our tests it moved some heavy elements' by next to nothing, and Bi's in Bi₂Se₃ by over half.", "The remaining notes are on the crystal's structure and ground state.", "Few compounds of Pa have been made, so a missing competing phase is likelier than usual.", "The ground state's two gaps alone don't show whether spin–orbit coupling has inverted the bands.", "Where empty 5f levels set the gap, that in r²SCAN+rVV10 can be far narrower than a hybrid functional's, and we haven't tested it against measurement.", "With spin–orbit coupling a gap in r²SCAN+rVV10 is usually too narrow, unless the bands are inverted, so it needn't be nearer the real one than the gap without."], "caution": "Some of these results are doubtful; see the notes after them.", "structure": {"cell": {"a": 7.004, "b": 10.48, "c": 8.095, "beta": 109.69}, "sites": [["Rb", "1a", 0, 0, 0], ["K", "2k", 0, 0.2256, 0.5], ["Pa", "1b", 0, 0.5, 0], ["I", "2m", 0.3183, 0, 0.7266], ["I", "2n", 0.2291, 0.5, 0.7545], ["I", "4o", 0.2713, 0.3003, 0.2113]], "relaxed_in": "r²SCAN+rVV10", "starting_structure": "a calculated one from the Alexandria database"}, "values": {"sites": {"Rb": {"Vzz_1e21_V_per_m2": -4.72, "asymmetry": 0.2, "isotope": "87Rb", "quadrupole_coupling_size_MHz": 15.2, "highest_NQR_line_MHz": 7.66}, "K": {"Vzz_1e21_V_per_m2": 1.33, "asymmetry": 0.18, "isotope": "39K", "quadrupole_coupling_size_MHz": 1.93, "highest_NQR_line_MHz": 0.972}, "Pa": {"Vzz_1e21_V_per_m2": null}, "I1": {"Vzz_1e21_V_per_m2": -5.87, "asymmetry": 0.22, "Vzz_axis": "at 55° to its shortest bond (to K)", "isotope": "127I", "quadrupole_coupling_size_MHz": 97.6, "highest_NQR_line_MHz": 29.0}, "I2": {"Vzz_1e21_V_per_m2": 12.8, "asymmetry": 0.18, "Vzz_axis": "towards a neighbouring Pa", "isotope": "127I", "quadrupole_coupling_size_MHz": 213, "highest_NQR_line_MHz": 63.5}, "I3": {"Vzz_1e21_V_per_m2": 12.9, "asymmetry": 0.09, "Vzz_axis": "towards a neighbouring Pa", "isotope": "127I", "quadrupole_coupling_size_MHz": 215, "highest_NQR_line_MHz": 64.5}}}, "ground_state": {"method": "r²SCAN+rVV10", "program": "dft", "energy_above_hull_meV_per_atom": 66, "magnetic_order": "none"}, "notes_on_the_results": {"notes": ["In 10²¹ V/m², Vzz comes out as −2.88 (asymmetry 0.93) at Pa. That isn't given as a value, since the f shell may be partly filled, and this calculation can't be relied on for which of its orbitals are filled.", "By Löwdin's projections, I1's p orbital along the axis of Vzz holds 1.93 electrons, and the two across it 1.91 each on average; I2's p orbital along the axis of Vzz holds 1.64 electrons, and the two across it 1.79 each on average; I3's p orbital along the axis of Vzz holds 1.63 electrons, and the two across it 1.78 each on average. These counts move charge from anions to cations, so they compare only between sites with like neighbours, and to about 0.03 electron. In our tests an imbalance of under 0.2 electron followed the gradient poorly.", "Where the asymmetry is near 1, Vzz's sign and axis say little.", "The remaining notes are on the crystal's structure and ground state.", "The crystal's relaxation began in space group P-1 with 12 atoms in the primitive cell, and ended within 0.03 Å of the higher symmetry of space group P2/m."]}, "run_times": {"this_property": ["r²SCAN+rVV10 single point with electric field gradients (12 atoms, 80 k-points): 45 s on 16 vCPUs (Intel Xeon).", "r²SCAN+rVV10 single point (12 atoms, 80 k-points): 86 s on 16 vCPUs (Intel Xeon).", "Together these used 35 vCPU-minutes."]}}